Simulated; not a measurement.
{"formula": "Ba2Cu4BiSb3", "space_group": "P-4m2", "property": "plasma frequency and Fermi velocity", "method": {"name": "r²SCAN", "program": "The DFT code and BoltzTraP2 26.3.1", "known_error": "In our tests on 28 metals, its plasma frequencies missed the measured ones by 13% in the median and were mostly too high, most of all in the magnets Fe and FeSn, at 1.7 and 2.6 times the measured."}, "notes": ["BoltzTraP2 interpolated the bands from 550 irreducible k-points. The sums over the Fermi surface are at 300 K, without spin–orbit coupling. The plasma frequency is Drude's, unscreened. All electrons are taken to have one mean free path λ, which isn't calculated. Correlations that make electrons heavier are left out."], "values": {"plasma_frequency_eV": 4.46, "rms_fermi_velocity_1e5_m_per_s": 7.74, "resistivity_times_mean_free_path_1e-16_ohm_m2": 20.6, "lowest_plasma_frequency_eV": 2.22, "highest_plasma_frequency_eV": 5.23, "resistivity_times_mean_free_path_along_best_axis_1e-16_ohm_m2": 15.4, "resistivity_times_mean_free_path_along_worst_axis_1e-16_ohm_m2": 62.3}, "structure": {"cell": {"a": 4.722, "c": 10.813}, "sites": [["Ba", "2g", 0, 0.5, 0.2348], ["Cu", "1a", 0, 0, 0], ["Cu", "1b", 0.5, 0.5, 0], ["Cu", "2g", 0, 0.5, 0.6334], ["Bi", "1c", 0.5, 0.5, 0.5], ["Sb", "1d", 0, 0, 0.5], ["Sb", "2g", 0, 0.5, 0.8763]], "relaxed_in": "r²SCAN", "starting_structure": "a calculated one from the Alexandria database"}, "ground_state": {"method": "r²SCAN", "program": "dft", "energy_above_hull_meV_per_atom": 17, "magnetic_order": "none"}, "notes_on_the_results": {"notes": ["The plasma frequency is 5.23 eV in the ab plane and 2.22 along c, with a root mean square of 4.46. On their own k-mesh, these sums have 0.31 states per eV and atom at the Fermi level.", "The resistivity times λ is 15.4 × 10⁻¹⁶ Ω m² in the ab plane and 62.3 along c, with a harmonic mean of 20.6."]}, "run_times": {"this_property": ["r²SCAN single point with band energies (10 atoms, 196 k-points, bands at 40 k-points): 29 s on 4 vCPUs (AMD EPYC).", "r²SCAN single point with band energies, 6 runs (10 atoms, 196 k-points): from 16 s (bands at 93 k-points) to 45 s (bands at 320 k-points) on 16 vCPUs (AMD EPYC), summing to 3.6 min.", "BoltzTraP2, band interpolation and Boltzmann transport, 4 runs (10 atoms, 6 bands): from 7 s (93 irreducible k-points) to 9 s (550 irreducible k-points) on 4 vCPUs (AMD EPYC), summing to 32 s.", "Together these used 62 vCPU-minutes."]}}